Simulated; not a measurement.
{"formula": "ZrTi2Pt4Sb4", "space_group": "I-42m", "property": "spin–orbit splittings at the band edges", "method": {"name": "r²SCAN with spin–orbit coupling", "program": "dft", "known_error": "In our tests on 11 semiconductors with no atom heavier than tellurium, r²SCAN's split-off energies were typically 5% under the measured ones (in Carrier and Wei, arXiv:cond-mat/0403409), while its gaps are usually too narrow, and its spin splittings have had only one test against measurement (Sakano et al., arXiv:1205.3005)."}, "notes": ["The bands, and so the gap, were made self-consistent with spin–orbit coupling, with no atom moved.", "Coordinates of k are in the reciprocal axes of the conventional cell.", "The remaining notes are on the crystal's structure and ground state.", "With spin–orbit coupling a gap in r²SCAN is usually too narrow, so it needn't be nearer the real one than the gap without."], "caution": "The crystal's structure or ground state is in some doubt; see the notes after the results.", "values": {"r²SCAN_gap_without_the_coupling_eV": 1.03, "r²SCAN_gap_with_the_coupling_eV": 0.91, "valence_top_at": "near k = (0.03, 0, 0)", "conduction_bottom_at": "zone-boundary point k = (0, 0, 1)", "valence_split_off_energy_eV": 0.5, "valence_spin_splitting_meV": 12, "valence_spin_splitting_coefficient_α_eV_Å": 0.22, "conduction_spin_splitting_meV": 0, "conduction_spin_splitting_coefficient_α_eV_Å": 0.05}, "structure": {"cell": {"a": 6.278, "c": 12.281}, "sites": [["Zr", "2a", 0, 0, 0], ["Ti", "4d", 0, 0.5, 0.25], ["Pt", "8i", 0.2372, 0.2372, 0.1345], ["Sb", "4c", 0, 0.5, 0], ["Sb", "4e", 0, 0, 0.266]], "relaxed_in": "r²SCAN", "starting_structure": "a calculated one from the Open Quantum Materials Database"}, "ground_state": {"method": "r²SCAN", "program": "dft", "energy_above_hull_meV_per_atom": 11, "magnetic_order": "none"}, "notes_on_the_results": {"notes": ["Without the coupling, the valence edge at Γ has three levels within 37 meV. With it, the second pair of levels there lies 34 meV lower than the first, and the third 515 meV lower. That fits one threefold level which the crystal field has split, with a split-off energy of 498 meV, though the levels' orbitals weren't examined.", "Without the coupling, the conduction edge isn't a threefold level that lies clear of the other bands, so it gets no split-off energy.", "Spins at the valence edge: the band's two branches lie 12 meV apart. The edge lies 0.028 Å⁻¹ from Γ, where time reversal makes them meet, and 2.2 meV higher than the band there. Near Γ they part by 2αk, with a linear coefficient α of 0.22 eV Å across [0 0 1] and next to nothing along it. The spins turn the opposite way to k as k goes round the point, in Dresselhaus's pattern. Their component along any one axis makes up at most 50% of their squared length, with each direction of k weighted by its splitting squared. Rashba's pattern makes up 0% of the spins' squared length, with the same weights.", "Spins at the conduction edge: the band's two branches lie within 1 meV of each other. Near the zone-boundary point k = (0, 0, 1) they part by 2αk, with a linear coefficient α of 0.05 eV Å across [0 0 1] and next to nothing along it. The spins turn the opposite way to k as k goes round the point, in Dresselhaus's pattern. Their component along any one axis makes up at most 50% of their squared length, with each direction of k weighted by its splitting squared. Rashba's pattern makes up 0% of the spins' squared length, with the same weights.", "The remaining notes are on the crystal's structure and ground state.", "Without spin–orbit coupling, a narrow gap in r²SCAN of a compound of Sb, Te, Hg or Tl can be too wide as well as too narrow."]}, "run_times": {"this_property": ["r²SCAN+SOC single point with band energies (11 atoms, 36 k-points, with a search for the band edges over many further k-points): 42 s on 16 vCPUs (AMD EPYC)."]}}